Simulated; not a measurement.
{"formula": "VNiGa", "space_group": "I4mm", "property": "orbital make-up of the electronic states", "method": {"name": "r²SCAN, with Löwdin's projections of the states", "program": "our DFT code", "known_error": "In our tests on 61 crystals, our DFT code and VASP agreed within 0.05 eV on a centre and 1 point on a share nine times in ten, but another choice of orbitals often changes a share by 10 to 60% of itself, and typically moves a centre by 0.1 eV, or by 0.3 for an early metal's d and 0.7 for a metal's p."}, "notes": ["Our DFT code projects the states on free atoms' orbitals, made orthogonal by Löwdin's method, and our own script averages over energy, so counts and shares are approximate.", "A shell's centre is the mean energy of the middle 80% of its filled states, over all its element's atoms, and its marks are the means around their 10% and 90% points. Its count includes its share of the bonds, so a formally empty shell has one too.", "Energies are from the Fermi level, and states are counted down to −12 eV, or −17 for V 3d, Ga 4s and Ga 4p. A shell may have gaps between its marks, so its centre is a mean and needn't be a level. Weight in a distant band can pull a mark far out, and the centre too.", "Densities of states are of both spins, and are converged to about 5%, except beside narrow peaks and in dips. Those at the Fermi level are averaged over about 0.1 eV, so beside a steep edge they take in its tail.", "The rest of the states lies in shells that aren't named, such as most elements' outer s, or in no orbital, as between the atoms. Most metals' empty p shells aren't projected on, so their neighbours' counts and shares take in part of that weight.", "The remaining notes are on the crystal's structure and ground state.", "r²SCAN can give a metal moments that are too large, or that the real one lacks, and can choose the wrong order."], "caution": "The crystal's structure or ground state is in some doubt; see the notes after the results.", "structure": {"cell": {"a": 2.693, "c": 10.42}, "sites": [["V", "2a", 0, 0, 0], ["Ni", "2a", 0, 0, 0.3356], ["Ga", "2a", 0, 0, 0.6824]], "relaxed_in": "r²SCAN", "starting_structure": "a calculated one from the Alexandria database"}, "values": {"filled_shells": {"V 3d": {"electrons_per_atom": 4.0, "centre_eV": -1.77, "lower_mark_eV": -4.0, "upper_mark_eV": -0.3}, "Ni 3d": {"electrons_per_atom": 8.9, "centre_eV": -2.26, "lower_mark_eV": -3.7, "upper_mark_eV": -1.0}, "Ga 4s": {"electrons_per_atom": 1.1, "centre_eV": -7.55, "lower_mark_eV": -10.8, "upper_mark_eV": -3.5}, "Ga 4p": {"electrons_per_atom": 2.5, "centre_eV": -4.24, "lower_mark_eV": -8.7, "upper_mark_eV": -1.2}}, "states_at_the_fermi_level_per_eV_per_atom": 0.71, "mean_states_per_eV_per_atom_in_ranges_from_the_fermi_level": {"−1.5 to 0 eV": 0.95, "−0.3 to 0 eV": 0.69, "0 to 0.3 eV": 0.59, "0 to 1.5 eV": 0.59}, "shares_at_the_fermi_level_percent": {"V 3d": 46, "Ni 3d": 39, "Ga 4p": 7, "Ga 4s": 1, "the rest": 7}, "states_at_the_fermi_level_per_eV_per_atom_of_its_element": {"V 3d": 0.98, "Ni 3d": 0.84, "Ga 4s": 0.031, "Ga 4p": 0.14}}, "ground_state": {"method": "r²SCAN", "program": "our DFT code", "energy_above_hull_meV_per_atom": 59, "magnetic_order": "antiferromagnetic"}, "notes_on_the_results": {"notes": ["Within 1.5 eV of the Fermi level the density of states, per eV and atom and averaged over about 0.1 eV, is highest (1.35) at −0.70 eV. Within 1.5 eV of the Fermi level it is lowest (0.35) at +0.95 eV.", "The remaining notes are on the crystal's structure and ground state.", "The crystal lies 59 meV per atom above another structure of this formula, one from Alexandria in space group P6_3/mmc.", "In its magnetic order, a distortion strains the crystal by up to 0.6%, which is averaged out in the structure that is given."]}, "run_times": {"this_property": ["Our DFT code, r²SCAN single point with density of states (6 atoms, 900 k-points, 5,508-point k-mesh for the density of states, spin-polarised): 98 s on 16 vCPUs (Intel Xeon)."]}}